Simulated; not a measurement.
{"formula": "Lu6NpO12", "space_group": "R-3", "property": "effective masses", "method": {"name": "r²SCAN without spin–orbit coupling or phonons, as the bare bands' conductivity masses, averaged over each edge's carriers at 300 K", "program": "The DFT code and BoltzTraP2 26.3.1"}, "notes": ["A carrier's mass is the harmonic mean over directions.", "The distance to the next band is the least at one k-point, among the states within 0.1 eV of the edge.", "A density-of-states mass is that of one band with both spins which would hold as many carriers.", "r²SCAN puts lutetium's filled 4f level too high, so it may form the valence top here or mix into it, where a real crystal's doesn't.", "The moments are held in their order, which a real crystal may have lost at 300 K. Another order, even of nearly the same energy, can halve or double a heavy mass.", "Values are capped at 50 mₑ. A heavier mass is only rough, and the interpolation's noise can make it far too light.", "In reality an actinide's 5f bands are much changed by spin–orbit coupling and by correlation, which are left out, so the figures for any edge that is made of them are only a rough guide.", "Coordinates of k are in the reciprocal axes of the conventional cell.", "The remaining notes are on the crystal's structure and ground state.", "A partly filled 5f shell has several states in r²SCAN, and a calculation can end in one that is up to 0.1 eV per atom above the lowest, with another gap and another ranking of the magnetic orders.", "The ground state's moments on neptunium are the spins alone, without the orbital moments that spin–orbit coupling brings. The real moments on neptunium, and their order, may be quite different, or they may vanish.", "r²SCAN puts the filled 5f levels of neptunium too high and the empty ones too low, so the real gap may be much wider than r²SCAN's, as it was by 1.5 to 2 eV in our tests of three dioxides.", "With spin–orbit coupling a gap in r²SCAN is usually too narrow, so it needn't be nearer the real one than the gap without.", "r²SCAN can choose the wrong magnetic order, or give one to a crystal that really has none."], "caution": "Some of these results are doubtful; see the notes after them.", "structure": {"cell": {"a": 9.752, "c": 9.177}, "sites": [["Lu", "18f", 0.0358, 0.2503, 0.6401], ["Np", "3a", 0, 0, 0], ["O", "18f", 0.0286, 0.2186, 0.3963], ["O", "18f", 0.0328, 0.1958, 0.8841]], "relaxed_in": "r²SCAN", "starting_structure": "a guess, made by putting other elements into another crystal's structure, and relaxing or resizing it with learned potentials"}, "values": {"electron_mass_mₑ": "over 50", "electron_masses_by_direction_mₑ": {"in the ab plane": "over 50", "along c": "over 50"}, "electron_density_of_states_mass_mₑ": 24, "effective_density_of_conduction_states_at_300_K_per_cm3": 3e+21, "conduction_bottom_at": "zone-boundary point k = (0.5, 0.5, 0)", "distance_to_the_next_conduction_band_of_its_spin_eV": 0.0, "distance_to_the_conduction_bottom_of_the_other_spin_eV": 0.08, "hole_mass_mₑ": "over 50", "hole_masses_by_direction_mₑ": {"in the ab plane": "over 50", "along c": "over 50"}, "hole_density_of_states_mass_mₑ": 18, "effective_density_of_valence_states_at_300_K_per_cm3": 2e+21, "valence_top_at": "Γ", "distance_to_the_next_valence_band_of_its_spin_eV": 0.1, "distance_to_the_valence_top_of_the_other_spin_eV": 0.13}, "ground_state": {"method": "r²SCAN", "program": "dft", "energy_above_hull_meV_per_atom": 0, "magnetic_order": "ferromagnetic", "kind_of_order_is_decided_in_this_method": false}, "notes_on_the_results": {"notes": ["The conduction band comes within 0.02 eV of its bottom at a point near k = (0.47, −0.07, 0.13) too.", "Electrons, whose edge lies at the zone-boundary point k = (0.5, 0.5, 0): 68 mₑ in the ab plane and 70 along c, with a harmonic mean of 69. Their band comes within 0.02 eV of that edge at a point near k = (0.47, −0.07, 0.13), where the gap counts as direct. Their density-of-states mass, that of one band with both spins which would hold as many carriers as all their valleys do, is 24.1 mₑ. At the edge's own wavevector, the next band of its spin lies 0.05 eV higher. Among the states within 0.1 eV of the edge, that vertical distance falls to zero. The other spin's edge lies about 0.08 eV higher.", "The valence band comes within 0.02 eV of its top at a point near k = (0.47, −0.07, 0.13) too.", "Holes, whose edge lies at Γ: 100 mₑ in the ab plane and 80 along c, with a harmonic mean of 94. Their band comes within 0.02 eV of that edge at a point near k = (0.47, −0.07, 0.13), where the gap counts as direct. Their density-of-states mass, that of one band with both spins which would hold as many carriers as all their valleys do, is 18.4 mₑ. At the edge's own wavevector, the next band of its spin lies 0.25 eV lower. Among the states within 0.1 eV of the edge, that vertical distance falls to about 0.10 eV. The other spin's edge lies about 0.13 eV lower.", "HSE06 puts the valence top near k = (0, 0.33, 0.67), so the holes' masses may differ from these.", "The gap of these bands, 2.23 eV, is well under HSE06's, 3.74, so their edges may be other states than the real ones, or have other shapes.", "The remaining notes are on the crystal's structure and ground state.", "The magnetic order is undecided, since the lowest states are too close to rank with confidence."], "on_the_method": {"known_error": "We have no test on magnets or on bands as narrow as its electrons' and holes', whose masses depend strongly on the functional, and whose real carriers often hop as small polarons."}}, "run_times": {"this_property": ["r²SCAN single point with band energies, 9 runs (19 atoms, 160 k-points, spin-polarised): from 19 s (bands at 20 k-points) to 2.4 min (bands at 144 k-points) on 16 vCPUs, summing to 12 min.", "BoltzTraP2, band interpolation and Boltzmann transport (19 atoms, 15 bands, 314 irreducible k-points): 8 s on 4 vCPUs (Intel Xeon).", "Together these used 3.3 vCPU-hours."]}}